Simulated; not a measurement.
{"material": "amorphous Ge₃₀S₄₀Se₃₀", "family": "infrared chalcogenide glasses", "design": {"base": "Se", "second": "Ge", "second_percent": 30, "third": "S", "third_percent": 40, "fourth": null, "fourth_percent": 0}, "nominal_atomic_percent": {"Ge": 30.0, "S": 40.0, "Se": 30.0}, "method": "One cell of this glass, which learned potentials quenched from the melt and DFT then relaxed. One cell's values scatter about the glass's. The melts were cooled under a load, which was chosen to bring six trial glasses near their measured densities. So fast a quench leaves more disorder than a real glass has, and the composition may really crystallise or unmix. VASP then calculated the cells in r²SCAN+rVV10 at one k-point, without spin. A cell counts as relaxed if no force is over 0.15 eV/Å. A learned potential proposes how the ions follow a strain or a field, and directions in which it slides are pinned. That can leave one cell's modulus a fifth too high. The moduli are Voigt's averages, an upper bound. Neighbours are counted within 0.4 Å of the sum of their covalent radii but not across four-membered rings, and their means are over the atoms. The mean bond length averages each kind of bond's median. The formation energy is from the elements' crystals and molecules, whose runs had their own cutoff and k-meshes, with no correction. The electrons' responses are plain r²SCAN's. The spectrum is of independent electrons on a finer mesh, with the empty bands raised by HSE06's shift. Tauc's line is fitted where α is 100,000 to 400,000 per cm. The index is at 1550 nm, from that spectrum alone. The index leaves out the defects' absorption, below the Tauc gap or under 0.25 eV in r²SCAN. A nearly gapless cell's index can be a fifth from the others'.", "check_against_measurements": {"summary": "Against measurements on chalcogenide films and glasses, this method's mean error, and its root-mean-square error in a change, were: density 3% low and 4% (32 cases, and 1 with no value); Young's modulus 14% low and 20% (32 cases); index 7% high and 11% (18 cases); dielectric constant κ 4% high and 24% (8 cases, and 2 with no value); Tauc gap 22% low and 29% (27 cases). Over amorphous materials of all sorts, they were 1% high and 2% for 50 bond lengths, and 1% high and 13% for 53 coordination numbers. Between like materials the Tauc gap did no better than predicting no change. There were too few cases to judge dielectric constant κ. No formation energy or thermal conductivity was compared.", "properties": {"density": {"bar": "met", "least_change_taken_as_resolved": "10%"}, "Young's modulus": {"bar": "missed, with an error in a change of 20%, against a bar of 13% and 44% for predicting no change", "least_change_taken_as_resolved": "22%"}, "refractive index": {"bar": "missed, with an error in a change of 11%, against a bar of 3.5% and 22% for predicting no change", "least_change_taken_as_resolved": "13%"}, "mean bond length": {"bar": "missed, with an error in a change of 2.7% among films, against a bar of 2% and 22% for predicting no change", "least_change_taken_as_resolved": "4%"}, "mean coordination number": {"bar": "missed, with an error in a change of 13% (15% among films), against a bar of 10% and 69% for predicting no change", "least_change_taken_as_resolved": "17%"}}, "failed": {"Tauc gap, between like materials": "an error in a change of 29%, against a bar of 9% and 24% for predicting no change"}}, "atoms_in_the_cell": {"Ge": 30, "S": 40, "Se": 30}, "density_g_per_cm3": 3.382, "youngs_modulus_gpa": 14.682, "mean_coordination": 2.58, "mean_bond_length_angstrom": 2.289, "formation_energy_ev_per_atom": -0.228, "static_dielectric_constant": 6.639, "refractive_index": 2.207, "tauc_gap_ev": 1.986, "bulk_modulus_gpa": 10.598, "shear_modulus_gpa": 5.784, "electronic_dielectric_constant": 4.929, "hse06_gap_between_levels_at_gamma_ev": 2.436, "failures": [], "structure_from_the_learned_potential": {"cubic_cell_side_angstrom": 14.123, "positions_angstrom": {"Ge": [[13.979, 4.527, 12.694], [5.841, 6.233, 12.472], [8.986, 3.266, 9.083], [12.292, 10.504, 5.422], [2.978, 4.314, 5.085], [0.866, 12.503, 11.438], [11.08, 5.979, 9.107], [3.03, 10.253, 8.913], [2.857, 4.646, 13.163], [8.557, 5.884, 3.886], [12.215, 7.695, 13.877], [0.842, 10.257, 0.167], [5.662, 11.715, 3.375], [5.413, 9.823, 6.118], [0.396, 1.194, 7.582], [10.11, 8.946, 2.814], [0.009, 1.675, 10.433], [8.786, 7.991, 13.847], [8.18, 13.791, 8.721], [3.233, 7.345, 7.015], [13.631, 13.051, 3.524], [2.066, 6.604, 3.728], [6.12, 12.129, 10.252], [10.948, 0.711, 1.084], [5.834, 3.985, 10.484], [9.409, 2.617, 2.702], [11.548, 9.0, 7.783], [12.495, 12.774, 13.908], [7.416, 12.527, 5.486], [1.838, 0.819, 4.962]], "S": [[5.27, 9.596, 3.902], [13.032, 6.777, 9.839], [7.392, 10.663, 6.713], [6.958, 0.18, 0.67], [8.491, 9.463, 1.367], [2.272, 8.151, 8.882], [6.827, 3.487, 8.561], [3.913, 2.679, 12.945], [5.445, 12.894, 12.226], [13.085, 0.693, 0.451], [0.109, 11.455, 5.061], [9.203, 7.887, 4.579], [7.352, 3.104, 5.33], [7.852, 12.138, 3.321], [7.049, 5.14, 5.381], [13.329, 11.313, 1.272], [5.046, 0.107, 1.353], [10.675, 0.855, 3.281], [13.021, 0.336, 9.005], [5.432, 7.801, 6.988], [12.77, 2.908, 11.677], [0.908, 4.818, 4.386], [11.251, 11.138, 7.333], [12.806, 12.135, 11.814], [10.572, 8.616, 12.663], [1.076, 2.871, 8.887], [1.399, 0.519, 11.748], [12.099, 5.497, 13.416], [6.936, 8.196, 12.606], [10.304, 12.922, 0.136], [4.221, 6.222, 14.024], [1.77, 13.631, 3.217], [5.295, 13.165, 5.054], [9.945, 3.556, 7.076], [2.093, 14.017, 6.991], [4.11, 5.71, 3.765], [9.77, 2.487, 0.475], [12.588, 8.357, 5.916], [6.999, 4.308, 12.376], [1.129, 4.142, 0.399]], "Se": [[7.109, 2.308, 3.305], [5.808, 13.85, 8.644], [3.196, 4.997, 7.361], [6.757, 0.519, 12.613], [4.898, 6.158, 10.312], [9.089, 5.776, 0.445], [8.463, 11.809, 10.012], [9.67, 7.664, 8.256], [12.845, 8.976, 9.753], [4.922, 10.076, 10.331], [7.255, 5.791, 1.892], [9.736, 4.849, 10.668], [4.544, 12.064, 1.367], [1.996, 8.374, 5.277], [10.445, 4.473, 3.722], [1.431, 7.225, 1.565], [12.092, 7.792, 2.132], [2.33, 11.512, 12.984], [9.39, 1.169, 10.092], [1.129, 11.701, 9.238], [4.171, 2.329, 10.804], [1.575, 5.385, 11.312], [0.081, 8.521, 12.876], [8.947, 14.018, 6.472], [13.79, 1.756, 5.401], [3.754, 2.176, 4.599], [3.57, 11.154, 6.817], [10.754, 11.051, 3.708], [2.254, 9.444, 1.857], [11.931, 4.322, 7.638]]}}, "structure_relaxed_by_dft": {"cubic_cell_side_angstrom": 14.198, "positions_angstrom": {"Ge": [[14.077, 4.584, 12.76], [5.928, 6.206, 12.523], [9.07, 3.255, 9.138], [12.305, 10.567, 5.434], [2.991, 4.389, 5.111], [0.909, 12.56, 11.489], [11.141, 6.017, 9.141], [3.089, 10.299, 8.959], [2.89, 4.7, 13.239], [8.57, 5.848, 3.905], [12.279, 7.75, 13.96], [0.86, 10.327, 0.149], [5.659, 11.841, 3.411], [5.458, 9.906, 6.147], [0.408, 1.26, 7.663], [10.13, 8.937, 2.834], [0.048, 1.696, 10.548], [8.839, 7.98, 13.947], [8.258, 13.868, 8.801], [3.269, 7.411, 7.039], [13.648, 13.133, 3.499], [2.089, 6.706, 3.755], [6.219, 12.137, 10.313], [10.961, 0.673, 1.045], [5.892, 3.937, 10.526], [9.395, 2.555, 2.705], [11.61, 9.061, 7.832], [12.554, 12.831, 13.925], [7.45, 12.623, 5.518], [1.776, 0.907, 4.986]], "S": [[5.286, 9.705, 3.927], [13.149, 6.8, 9.793], [7.457, 10.73, 6.722], [6.905, 0.173, 0.693], [8.482, 9.432, 1.407], [2.312, 8.194, 8.922], [6.892, 3.404, 8.603], [3.965, 2.735, 13.024], [5.595, 12.792, 12.342], [13.099, 0.694, 0.374], [0.032, 11.587, 5.099], [9.241, 7.855, 4.6], [7.439, 3.068, 5.361], [7.857, 12.28, 3.327], [7.031, 5.08, 5.374], [13.426, 11.401, 1.242], [5.005, 0.17, 1.416], [10.713, 0.813, 3.257], [13.147, 0.352, 9.112], [5.474, 7.854, 6.975], [12.866, 2.953, 11.758], [0.919, 4.924, 4.429], [11.255, 11.194, 7.353], [12.911, 12.179, 11.836], [10.62, 8.675, 12.77], [1.128, 2.897, 9.008], [1.409, 0.503, 11.889], [12.163, 5.579, 13.379], [7.042, 8.166, 12.624], [10.36, 12.929, 0.098], [4.302, 6.254, 14.085], [1.698, 13.802, 3.232], [5.314, 13.265, 5.119], [10.016, 3.543, 7.117], [2.1, 14.175, 7.001], [4.136, 5.802, 3.808], [9.716, 2.417, 0.461], [12.638, 8.419, 5.946], [7.055, 4.252, 12.427], [1.141, 4.228, 0.403]], "Se": [[7.125, 2.216, 3.355], [5.881, 13.92, 8.785], [3.234, 5.055, 7.392], [6.72, 0.481, 12.713], [4.972, 6.13, 10.363], [9.139, 5.755, 0.453], [8.57, 11.853, 10.038], [9.733, 7.721, 8.331], [12.934, 8.995, 9.789], [4.982, 10.098, 10.362], [7.294, 5.741, 1.895], [9.755, 4.891, 10.692], [4.441, 12.214, 1.457], [2.015, 8.468, 5.319], [10.438, 4.414, 3.733], [1.478, 7.325, 1.576], [12.134, 7.815, 2.138], [2.379, 11.531, 13.021], [9.476, 1.165, 10.177], [1.224, 11.808, 9.275], [4.153, 2.352, 10.885], [1.619, 5.415, 11.367], [0.074, 8.581, 12.961], [8.972, 14.126, 6.53], [13.846, 1.906, 5.511], [3.714, 2.241, 4.584], [3.65, 11.256, 6.893], [10.764, 11.062, 3.697], [2.258, 9.557, 1.889], [11.986, 4.392, 7.634]]}}, "run_times": ["melt and quench on a learned NEP in LAMMPS, and an anneal on PET-MAD-S 1.6, 6 runs (100 atoms): 1,277 to 2,229 s each on 4 vCPUs (AMD EPYC).", "r²SCAN+rVV10 relaxation in VASP, 6 runs (100 atoms): 348 to 1,333 s each on 16 vCPUs (AMD EPYC).", "r²SCAN response to a field in VASP, 4 runs (100 atoms): 1,234 to 1,861 s each on 16 vCPUs (AMD EPYC, Intel Xeon).", "r²SCAN+rVV10 force constants in VASP, 4 runs (100 atoms): 435 to 1,024 s each on 16 vCPUs (AMD EPYC).", "r²SCAN+rVV10 elastic constants in VASP, 6 runs (100 atoms): 1,081 to 1,855 s each on 16 vCPUs (AMD EPYC, Intel Xeon).", "HSE06 levels in VASP, 4 runs (100 atoms): 150 to 246 s each on 16 vCPUs (AMD EPYC, Intel Xeon).", "r²SCAN optical spectrum in VASP, 4 runs (100 atoms): 543 to 1,214 s each on 16 vCPUs (AMD EPYC)."]}